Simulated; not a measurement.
{"film": "amorphous In–Ta oxide (In:Ta = 5:1)", "defect": "one added H", "series": "Added H atoms in amorphous In–Ta oxide (In:Ta = 5:1), from site to site", "method": "Plane-wave PAW DFT in our DFT code, at the one k-point (¼, ¼, ¼) and at the film's own fixed lattice. r²SCAN found the structures, with the middle of a smooth cutoff at 330 eV in the searches and then at 540 eV. HSE06, DD-PBE0 and HISS are single points at those structures, at 510 eV. DD-PBE0 has 1/ε∞ = 0.243 of exact exchange, by the film's calculated ε∞, and HISS is a double range-separated hybrid. An even number of electrons was relaxed without spin, and then tested for a lower magnetic state in r²SCAN, but in the hybrids' single points only at saddles with a narrow gap, and where Ta has about a fifth or more of r²SCAN's highest filled level. \"HSE06, relaxed\" is no single point, but has each structure converged again in HSE06. At each charge DFT relaxed starting structures about the site, and for a full shell that stayed there a learned potential proposed more. The lowest form at the site was taken, which needn't be the lowest in the cell. Where hops were searched, it then settled, step by step, into any lower minimum that it reaches with its electrons kept, either over less than 0.2 eV or, if that minimum is no hop away, by a way no higher than its lowest hop. Values are for the settled form unless they say otherwise. No search was made for single electrons on one or two Ta ions, which r²SCAN may not hold. H was searched throughout one sphere, of radius 3.5 Å about an O, so its forms lie at different places. At +1 it's a hydroxyl. At −1 it was searched as H⁻ on metal, and separately as a hydroxyl beside two electrons that metals trap within 4.2 Å of the H, and a level takes the lower of those in each method unless it says otherwise. That second search mostly began by drawing two metals together as the O between them made way, or by making room for a lone pair on any Sn, Sb or Ge. It had no learned potential, hops or settling, so how fast its form arises is unknown, and charge 0 wasn't started from it. A formation energy has the Fermi level at the conduction edge, counts O from ½O₂ and H from ½H₂ at rest, and has Kumagai and Oba's correction for a charge's images. A level (q/q′) is the Fermi level at which those charges tie. Levels are counted from the same method's conduction edge in the perfect cell, with its atoms at rest, so a negative one is in the gap and a positive one in the band. That edge is at Γ, from a 2×2×2 mesh. Electrons that spread over more than a quarter of the atoms are the band's, and give no value. Atoms' shares and charges, lengths and harmonic wavenumbers are r²SCAN's. A free energy adds the ideal gas and three modes for each atom that comes or goes, and no other change in the film's vibrations or edges. To see whether the glass itself had relaxed, each full shell's form was undone, with any missing O put back in the best of up to 25 holes. A form one hop away wasn't, and may include such a gain. It's the end of one of the lowest few hops, and others may end lower. A metal counts as bonded to O and to H within 2.65 and 2.45 Å for In and 2.6 and 2.3 Å for Ta. A bond to O is broken or made if it passes that by 0.15 Å on both sides. Coordinates are in Å from the O, the vacant site, the H or the middle of two H.", "film's_making": "The film is modelled by 6 cubic and periodic cells of 160 atoms, with no surface and no hydrogen of their own. They're fully oxidised (In at +3, Ta at +5), so no cation dopes them, and they have no carriers. A learned potential cooled each from a melt, at 30 K/ps from 1,900 to 700 K, at no pressure. Its cations began mixed at random, and cells so small can't show whether they would separate. r²SCAN relaxed the cells to zero pressure, though a cube keeps a shear stress, mostly of 1 to 2 GPa, and aged them: it put a vacancy (neutral, and +2) or a proton at each O, or a hydride beside each metal atom, relaxed, undid that and relaxed again, and kept forms that were over 0.04 eV lower with no O–O or metal–metal bond. A wider search can still find lower ones. A sputtered or ALD film isn't made so, and its structure may differ.", "known_errors": "A random sample of defects was repeated, across some tens of amorphous oxides of In or Sn with various other cations. At the same structures, 34 r²SCAN levels differed in VASP by 0.03 eV, and 70 formation energies by 0.05 (root mean squares; 2 and 4% of the gap). From each method's conduction edge, 136 levels lay on average 0.53 eV higher in r²SCAN than in the RPA with G₀W₀'s edge, and 0.38 higher in HSE06 (20 and 14% of G₀W₀'s gap). DD-PBE0's and HISS's differed from the RPA's by 2 and 4% of it (root mean squares), though their gaps are 19 and 23% wider. None of those was a one-electron level, or that of a hydroxyl's own search. At 16 sites in ten oxides with other cations than In, Ga and Zn, about 50% more starts were added to r²SCAN's search for a hydroxyl at −1. Fourteen kept their energy within 0.05 eV. One came out 0.09 eV higher, and one 0.74 lower, which lowers its level by about a third of r²SCAN's gap. The following tests are of the same methods in amorphous In–Ga–Zn oxides. At 34 sites r²SCAN's search was repeated with twice the effort and another seed. Of their 60 forms, 49 kept their energy within 0.05 eV. Seven came out lower, by up to 0.4 eV (about 30% of r²SCAN's gap), and four higher, by up to 0.75. Forms in five compositions were relaxed again in cells eight times as large, in r²SCAN at the lower cutoff and with no new search. Some bare vacancies then gave their electrons to the band, and fell by 0.4 to 1.5 eV (30% of r²SCAN's gap or more), so the small cell can hold forms that a film wouldn't. They were all three neutral ones whose filled level lay within 0.3 eV of the conduction edge, three of 13 from there to 0.7, and seven of nine at +1 within 0.6, but none of 13 deeper forms. With electrons kept at the defect, 39 levels moved by 0.05 eV (root mean square; 4% of that gap), and 81 formation energies by 0.06, but 20 others, in which more than five atoms move over 0.5 Å, by 0.18 (15%). Those tests were made before the hydroxyl was searched at −1. With about twice the starts its energy stayed within 0.05 eV at 17 of 24 sites, fell at six, by up to 0.3 eV (about 25% of r²SCAN's gap), and rose at one, by 0.4. A site then also starts from the whole cell's other minima, which lowered about one in eight, by a median of 0.3 eV and up to 1.2. Others may be missed by as much. In cells eight times as large, 20 forms with two electrons trapped beside one H were relaxed again too. Five of the nine whose filled level lay over r²SCAN's conduction edge or within 0.3 eV of it gave them to the band, but none of 11 deeper ones. With their electrons kept, their levels moved by 0.05 eV (root mean square; 3% of r²SCAN's gap). With the hydroxyl, 13 r²SCAN levels differed in VASP by 0.02 eV (2% of the gap), and 11 lay on average 0.57 eV over the RPA's, HSE06's 0.36 over, DD-PBE0's 0.04 under and HISS's 0.06 over (19, 12, 1 and 2% of G₀W₀'s gap). The correction for images puts its whole charge at the H, which by a model of two point charges lowers its level by about 0.02 eV.", "lab_check": "Nothing that this method gives for defects in this film has been checked against measurements. Against six measured amorphous oxides with Sn or Mg, HSE06's gaps were on average 31% too narrow, and HISS's and DD-PBE0's 12 and 15% off (root mean squares). What follows is of the same method in oxides of In, Ga and Zn alone. We found no measured thermodynamic level or formation energy of this defect in an amorphous film, so those and their trends with composition are unchecked. r²SCAN and HSE06 make H a shallow donor in crystalline ZnO, In₂O₃ and β-Ga₂O₃, as H or muonium is observed to be, while DD-PBE0 and HISS put its (+1/−1) level 0.3 eV under β-Ga₂O₃'s conduction edge. In dense amorphous InGaZnO₄ each method makes the lowest H⁺ stabler than the lowest H⁻ up to the conduction edge, in all eight cells, and in HSE06 no neutral atom was stable at any of 58 sites, as measured carriers and muons imply. A hydroxyl beside two trapped electrons, which was searched after that check, is stabler than the cell's lowest H⁺ at the edge in one of them in DD-PBE0 and HISS, and in none in r²SCAN or HSE06. With no bar set, H⁻'s filled level there (at the 50 or so sites where it stood out from the valence band) was on average 27% shallower in HSE06 than a measured state that grows with H but may be OH's, and 3 to 6% deeper in HISS and DD-PBE0. Five of hydrogen's harmonic wavenumbers in crystalline ZnO and In₂O₃ were 5.3% from measured ones in r²SCAN (root mean square, with the stretches' anharmonicity taken out), which just misses our bar of 5%. HSE06's gap of amorphous InGaZnO₄ is 21% under measured ones, and DD-PBE0's and HISS's are 8 to 9% over.", "cell": {"atoms": "In50 Ta10 O100", "side_Å": 12.79, "film's_density_g/cm³": 7.25}, "site": "cell 1, site 140, an O that was chosen at random, apart from its cell's others", "cell's_gap_eV": {"r²SCAN": 1.57, "HSE06": 2.53, "DD-PBE0": 3.17, "HISS": 3.42, "HSE06, relaxed": 2.55}, "calculated_static_permittivity_in_the_correction": 18.8, "level_(+1/−1)_from_the_conduction_edge_eV": {"r²SCAN": 0.46, "HSE06": 0.31, "DD-PBE0": 0.01, "HISS": 0.11}, "that_level_with_each_form_at_−1_eV": {"searched as H⁻ on metal": {"r²SCAN": 0.97, "HSE06": 0.9, "DD-PBE0": 0.6, "HISS": 0.64}, "searched as a hydroxyl beside two trapped electrons": {"r²SCAN": 0.46, "HSE06": 0.31, "DD-PBE0": 0.01, "HISS": 0.11}}, "that_level_with_the_lower_forms_one_hop_away_eV": {"r²SCAN": 0.56, "HSE06": 0.36, "DD-PBE0": 0.07, "HISS": 0.09, "HSE06, relaxed": 0.3}, "notes": ["At charge +1, relaxing in HSE06 led to another structure, with a move of 0.5 Å, so that has no value.", "In the first form at −1, relaxing in HSE06 led to another structure, with a move of 0.6 Å, so that has no value.", "In the first form at −1, the film doesn't go back once the defect is undone, but in r²SCAN stays 0.15 eV over where it began.", "In the second form at −1, the film doesn't go back once the defect is undone, but in r²SCAN stays 0.46 eV over where it began.", "The second search at −1 passed over 2 of its lowest minima, as undoing such a one left the glass itself lower."], "note_on_the_runs": "A run of rough relaxations has up to four, with the time of all and the steps of the longest.", "run_times": ["rough r²SCAN relaxations of a search, in our DFT code, 59 runs (160 to 161 atoms): 107 to 2,025 s each on 4 vCPUs (AMD EPYC, AMD EPYC 9755, Intel Xeon).", "relaxations with a learned potential, and not DFT, 2 runs (161 atoms): 8 s each on one shared H100.", "r²SCAN relaxation and single point, in our DFT code, 6 runs (160 to 161 atoms): 264 to 475 s each on 8 vCPUs (AMD EPYC, AMD EPYC 9755, Intel Xeon 6975P-C).", "single points in HSE06, DD-PBE0, HISS, with the search for lower states, in our DFT code, 4 runs (160 to 161 atoms): 46 to 86 s each on one H100.", "HSE06 relaxation and single point, in our DFT code, 4 runs (160 to 161 atoms): 25 to 32 s each on one H100.", "r²SCAN force constants by finite differences, in our DFT code, 3 runs (161 atoms): 247 to 672 s each on 8 vCPUs (AMD EPYC 9755).", "the molecule H₂ in each method, in our DFT code (2 atoms): 69 s on one H200.", "single points in r²SCAN, HSE06, DD-PBE0, HISS, with the search for lower states, in our DFT code (160 atoms): 153 s on one H100.", "single points in HSE06, with the search for lower states, in our DFT code (160 atoms): 41 s on one H100."]}